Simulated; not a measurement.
{"formula": "CdS", "space_group": "P6_3mc", "property": "piezoelectric response", "method": {"name": "r²SCAN+rVV10, from the Berry phases and stresses of strained cells, the Born charges and the vibrations at Γ, at 0 K, with the response to a field in r²SCAN", "program": "dft", "known_error": "In our tests of r²SCAN on three crystals like wurtzite, d₃₃ was 2 to 20% from the measured one, and a soft crystal's coefficients, or those whose electrons' and atoms' parts largely cancel, can be much further off."}, "notes": ["The coefficients are the independent ones of one domain, in Voigt's notation, with x along a and y in the plane of a and b. e is for a held strain, and d for a free crystal.", "The remaining notes are on the crystal's structure and ground state.", "The gap in r²SCAN+rVV10 is typically 20 to 30% too narrow, by our tests."], "structure": {"cell": {"a": 4.146, "c": 6.731}, "sites": [["Cd", "2b", "1/3", "2/3", 0], ["S", "2b", "1/3", "2/3", 0.3773]], "relaxed_in": "r²SCAN+rVV10", "starting_structure": "a measured one from the Crystallography Open Database"}, "values": {"largest_longitudinal_e_C_per_m2": 0.5, "largest_longitudinal_d_pC_per_N": 11.3, "largest_shear_d_pC_per_N": 16.7, "size_of_hydrostatic_d_pC_per_N": 0.3, "largest_longitudinal_g_mV_m_per_N": 126, "largest_thickness_coupling_k2_percent": 3.2, "largest_shear_thickness_coupling_k2_percent": 6.8, "largest_clamped_film_e31f_C_per_m2": 0.53, "largest_harvesting_figure_GPa": 3.3, "e_C_per_m2": {"e15": -0.22, "e31": -0.27, "e33": 0.5}, "d_pC_per_N": {"d15": -15.8, "d31": -5.8, "d33": 11.3}, "elastic_constants_GPa": {"C11": 85.4, "C12": 55.4, "C13": 48.1, "C33": 93.6, "C44": 13.8}}, "measured": ["The measured piezoelectric coefficient d₃₃ is 10.32 pC/N, on a bulk sample (quoted by Li et al., Nanomaterials, 2018).", "Measured: C11 84.3 GPa (wurtzite).", "Measured: C11 86.5 GPa.", "Measured: C11 84.31 GPa (B4 (α-ZnS type), 300 K).", "Measured: C12 53.21 GPa (hexagonal, single crystal, 298 K).", "Measured: C12 58.1 GPa (hexagonal, single crystal, constant electric field).", "Measured: C12 50.4 GPa (greenockite, single crystal, 298 K, constant electric field).", "Measured: C13 51 GPa.", "Measured: C13 45.67 GPa (hexagonal, single crystal, 298 K).", "Measured: C33 93.6 GPa (hexagonal, single crystal, constant electric field).", "Measured: C33 93.7 GPa (wurtzite).", "Measured: C33 93.61 GPa (hexagonal, single crystal, 298 K).", "Measured: C44 14.9 GPa (hexagonal, single crystal, 298 K).", "Measured: C44 15.3 GPa (greenockite, single crystal, 298 K, constant electric field).", "Measured: piezoelectric coefficient d15 -14 pC/N (hexagonal 6mm, single crystal).", "Measured: piezoelectric coefficient d31 -5.2 pC/N (hexagonal, single crystal).", "Measured: piezoelectric coefficient d31 -5.18 pC/N (hexagonal 6mm, single crystal, 298 K).", "Measured: piezoelectric coefficient d33 10.3 pC/N (hexagonal 6mm, single crystal).", "Measured: piezoelectric coefficient d33 10.32 pC/N (hexagonal 6mm, single crystal, 298 K).", "Measured: piezoelectric coefficient e15 -0.21 C/m² (hexagonal, class 6mm).", "Measured: piezoelectric coefficient e31 -0.25 C/m² (wurtzite, computed from measured d and elastic constants).", "Measured: piezoelectric coefficient e31 -0.24 C/m² (hexagonal, class 6mm).", "Measured: piezoelectric coefficient e33 0.44 C/m² (298 K).", "Measured: piezoelectric coefficient e33 0.44 C/m² (hexagonal, class 6mm)."], "ground_state": {"method": "r²SCAN+rVV10", "program": "dft", "energy_above_hull_meV_per_atom": 0, "magnetic_order": "none"}, "notes_on_the_results": {"notes": ["The longitudinal e is largest in size along c, at +0.50 C/m². Of that, −0.66 comes from the electrons with the atoms held, and +1.16 from the atoms' shifts, which follow the vibration at 229 cm⁻¹ (78% S and 22% Cd, by kinetic energy).", "A plate's most nearly longitudinal thickness vibration has a coupling k² of up to 3.2%, with the plate's normal along c. Along it, the static permittivity with the cell held is 9.1, and the stiffness against stretching is 94 GPa. A shear thickness vibration's k² is up to 6.8%, with the normal along any direction 32° from c.", "In a film that its substrate holds in the plane, the transverse coefficient e₃₁,f, which is the charge on its faces for a stretch in the plane, is up to 0.53 C/m² in size, with the film's normal along c. The harvesting figure e₃₁,f²/ε is up to 3.3 GPa, with the normal along c, where the film's relative permittivity is 9.4.", "In size, the largest longitudinal d is 11.3 pC/N, along c. The largest voltage coefficient g of a plate with electrodes on its faces, which is d over the free crystal's permittivity, both along its normal, is 126 mV m/N, along c. The largest shear coefficient of any cut is 16.7 pC/N in size, with the field along any direction 30° from c, and the shear in a plane that contains the field. The hydrostatic coefficient, which is the polarisation that an equal pressure on all sides gives, is 0.3 pC/N in size. For a field along the polar axis, in whichever sense gives the larger result, the least of the three principal strain coefficients is −5.8 pC/N."]}, "run_times": {"this_property": ["r²SCAN+rVV10 finite-difference Γ-point phonons with their ground state (4 atoms, 196 k-points): 87 s on 4 vCPUs (Intel Xeon).", "r²SCAN DFPT permittivity and Born charges with their ground state (4 atoms, 196 k-points, 600-point k-mesh for the field's response in a reduced basis): 86 s on 4 vCPUs (Intel Xeon).", "r²SCAN+rVV10 single point with Berry-phase polarisation, 5 runs (4 atoms, 320 k-points): 8 to 17 s each on 4 vCPUs (AMD EPYC), summing to 58 s.", "Together these used 15 vCPU-minutes."]}}